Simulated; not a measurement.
{"formula": "PbFe3(PO4)(SO4)(OH)6", "space_group": "R3m", "property": "lattice thermal conductivity", "of": {"temperature_K": 600}, "method": {"name": "the phonons' Boltzmann equation with three-phonon, four-phonon and isotope scattering but none by spins, and wave-like tunnelling between branches, on forces from r²SCAN+U", "program": "The DFT code, phono3py 4.13 and FourPhonon 1.3, with our own scripts for the force constants", "known_error": "In our tests near 300 K, some in PBEsol, crystals that were too anharmonic for this method or had imaginary modes came out at 0.3 to 4 times the measured value."}, "notes": ["Wavevectors q are in the reciprocal axes of the conventional cell.", "The vibrations are calculated without spin–orbit coupling, which can shift them with such heavy atoms.", "The remaining notes are on the crystal's structure and ground state.", "In our tests on oxides, the gap in r²SCAN with a U missed measured ones by 0.5 eV on average, and was about as often too wide as too narrow.", "r²SCAN+U can choose the wrong magnetic order, or give one to a crystal that really has none."], "caution": "Some of these results are doubtful; see the notes after them.", "structure": {"cell": {"a": 7.317, "c": 16.776}, "sites": [["Pb", "3a", 0, 0, -0.0021], ["Fe", "9b", 0.164, 0.836, 0.8279], ["H", "9b", 0.1337, 0.8663, 0.556], ["H", "9b", 0.1978, 0.8022, 0.1083], ["P", "3a", 0, 0, 0.6843], ["S", "3a", 0, 0, 0.3091], ["O", "3a", 0, 0, 0.3967], ["O", "3a", 0, 0, 0.5937], ["O", "9b", 0.1144, 0.8856, 0.7172], ["O", "9b", 0.1264, 0.8736, 0.1303], ["O", "9b", 0.207, 0.793, 0.5357], ["O", "9b", 0.2229, 0.7771, 0.9461]], "relaxed_in": "r²SCAN+U (U = 2.5 eV on Fe)", "starting_structure": "a measured one from the Crystallography Open Database"}, "values": {"conductivity_W_per_m_K": null}, "ground_state": {"method": "r²SCAN+U", "program": "dft", "energy_above_hull_meV_per_atom": 0, "magnetic_order": "antiferromagnetic"}, "notes_on_the_results": {"notes": ["The conductivity isn't settled, since the calculation gives its phonons a mean width of 13.4% of their frequencies, which is too wide for the method, whose limit is 8%. That width may be the method's error, since the crystal has stiff bonds, with phonons up to 3542 cm⁻¹, and where such bonds swing, as in a molecular ion, this method can overstate four-phonon scattering. Without four-phonon scattering, whose calculated rates are unsure once they are so high, the mean width would be 5.9%. The fitted force constants give no imaginary phonon.", "The solution itself came to 1.03 W/(m K), as a mean over directions. That and the figures below may be far off, and count as no values. In our tests, crystals that were too anharmonic mostly came out at 0.4 to 0.9 times their measured conductivities, but CuI at 4 times. The force constants were fitted to the forces in 28 randomly displaced supercells, with Born charges found by perturbation theory with PBEsol+U, on the crystal as relaxed in that, with a U of 3.5 eV on Fe.", "By direction, the solution came to 1.12 W/(m K) in the plane of a and b, and 0.84 along c.", "The forces are those of the antiferromagnetic state that was calculated, at 0 K. Its spins then have less symmetry than the crystal, so the fit averages the force constants over their domains, and misses the harmonic forces by 0.9%. Heat that the spins carry is left out, and so is their scattering of phonons. That scattering would lower the lattice's part, above all where the spins are disordered. In our test at 300 K, MnF₂, MnO and MnTe, and NiO and Fe₂O₃ with a U, came out at 0.7 to 1.4 times their measured conductivities, but Cr₂O₃ at 3.4 times.", "The heat capacity is 3.31 MJ/(m³ K). In displacements as large as classical thermal motion's, the cubic forces are 22% of the harmonic ones. The strongest bonds set that figure, which says little of a loosely held atom. Over all the modes, most of which carry little heat, the phonons' widths are on average 13.4% of their frequencies, and would be 5.9% without four-phonon scattering. Four-phonon collisions make 31% of the scattering of those that carry the heat.", "Half of the heat is carried by phonons below 87 cm⁻¹, and nine tenths below 371, in a spectrum that reaches 3542 and whose widest gap runs from 1167 to 3251. Half is carried by free paths of over 1.1 nm, in modes that hold 2.6% of the heat capacity. Half is carried by phonons that are faster than 1.8 km/s, and half by those that live longer than 0.66 ps. These medians follow whichever modes still carry the heat, so more scattering can raise them.", "By frequency, in steps of 50 cm⁻¹ from zero, the shares of the heat are 27, 40, 8, 6, 2, 4, 1, 4, 1 and 2%, with 4% above 500. By branch, counted from the lowest at each wavevector, the first 6 carry 8, 9, 8, 27, 10 and 6%, and the other 72 together 33%.", "These are the 8 modes with the largest shares of the heat on this mesh of 225 wavevectors, each with its number of equivalent wavevectors, its frequency, speed and lifetime, and their joint share: branch 2 at q = (1/5, 0, 0), ×6, 33 cm⁻¹, 2.8 km/s, 1.4 ps, 3.4%; branch 4 at q = (2/5, 1/5, 1/3), ×12, 89 cm⁻¹, 2.3 km/s, 1.6 ps, 3.0%; branch 2 at q = (0, 0, 1/3), ×2, 20 cm⁻¹, 2.6 km/s, 7.4 ps, 3.0%; branch 1 at q = (0, 0, 1/3), ×2, 20 cm⁻¹, 2.6 km/s, 7.4 ps, 3.0%; branch 4 at q = (0, 1/5, 1/3), ×6, 47 cm⁻¹, 2.6 km/s, 1.5 ps, 2.8%; branch 4 at q = (1/5, 0, 1/3), ×6, 52 cm⁻¹, 3.0 km/s, 1.2 ps, 2.6%; branch 4 at q = (1/5, 0, 0), ×6, 44 cm⁻¹, 2.6 km/s, 2.0 ps, 2.3%; branch 4 at q = (1/5, 1/5, 1/3), ×12, 74 cm⁻¹, 2.9 km/s, 0.66 ps, 2.1%. The modes nearest Γ also stand for the longer waves that the mesh misses, so their shares, and those of the lowest frequencies, depend on the mesh. The four-phonon rates are sampled at random, so the lifetime and share of a mode that is scattered mostly that way can be far off.", "It would be 20% higher without four-phonon scattering, the same with one isotope of each element, and the same by relaxation times. Tunnelling between modes gives 73% of it, or 0.75 W/(m K), which is left out of the shares of the heat above. In grains of 100 nm, whose walls scatter every phonon, it is 1.02 W/(m K), or 99% as much. That includes 0.75 W/(m K) of tunnelling, which was calculated again with the walls' scattering added to the modes' widths. Of the heat in those grains, tunnelling aside, half is carried below 87 cm⁻¹ and nine tenths below 372, and the lowest three branches carry 24%. With tunnelling, the conductivity within such a grain is 1.11 W/(m K) along a, 1.11 along b and 0.83 along c. Tunnelling isn't calculated again for the mean values without four-phonon scattering and with one isotope of each element, but is held at 0.75 W/(m K).", "By the fitted force constants, the lowest optical mode at Γ is 32 cm⁻¹, moving the atoms mostly perpendicular to c, with 66% of its kinetic energy on Pb, 16% on O and 12% on Fe; and the lowest mode of the waves that double the cell, at q = (1/2, 0, 1/2), is 19 cm⁻¹, moving the atoms mostly perpendicular to c, with 95% of its kinetic energy on Pb. Under 40 cm⁻¹ the fit can be off by tens of cm⁻¹, and can hide a weak instability. A mode can be low because its atoms are heavy, so these shares needn't show which atom is held most loosely.", "At 600 K its phonons are strongly damped. Heat then also shifts their frequencies, which is left out, and can change the value by a third or more. The widths and the four-phonon share may be too high, and the conductivity too low, since the crystal has stiff bonds, with phonons up to 3542 cm⁻¹, and where such bonds swing, as in a molecular ion, this method can overstate four-phonon scattering. Hydrogen's zero-point motion is large, and its effect on the force constants is left out. In our test, r²SCAN gave LiH 1.5 times its measured conductivity, and NaH 3 times a pressed pellet's.", "A separate calculation of its harmonic spectrum, by frozen waves, found no imaginary mode at its own wavevectors.", "The remaining notes are on the crystal's structure and ground state.", "A non-collinear magnetic order, of which none was calculated, is likely to be lower.", "In its magnetic order, a distortion shifts atoms by up to 0.08 Å, which is averaged out in the structure that is given."]}, "run_times": {"this_property": ["Drawing of randomly displaced supercells: 4 s on 4 vCPUs (AMD EPYC).", "r²SCAN+U single point, 32 runs (spin-polarised): from 22 s (208 atoms, 1 k-point) to 2.0 min (260 atoms, 4 k-points) on 16 vCPUs (AMD EPYC), summing to 24 min.", "PBEsol+U single point (52 atoms, 24 k-points, spin-polarised): 31 s on 16 vCPUs (AMD EPYC).", "PBEsol+U relaxation, 2 runs (52 atoms, spin-polarised): 49 s (24 k-points, 8 steps) and 91 s (90 k-points, 2 steps) on 16 vCPUs (AMD EPYC).", "PBEsol+U single point with band energies, 2 runs (52 atoms, 90 k-points, spin-polarised): 72 s (bands at 14 k-points) and 2.3 min (bands at 88 k-points) on 16 vCPUs (AMD EPYC).", "PBEsol+U DFPT permittivity and Born charges with their ground state (52 atoms, 32 k-points, further k-points of its own for the field's response, spin-polarised): 3.1 min on 16 vCPUs (AMD EPYC).", "phono3py and FourPhonon, phonon Boltzmann transport with three-phonon scattering and randomly sampled four-phonon processes, after a fit of force constants to given forces (26 atoms, 225 three-phonon q-points): 4.1 min on 16 vCPUs (Intel Xeon).", "Together these used 10 vCPU-hours."]}}